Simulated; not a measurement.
{"step": "SiBr2I2* → SiBr2I* + I*", "face": "C54-TiSi₂(111)", "about": "Part of a network of reactions for the thermal atomic layer deposition of TiSi2 on itself. The slab was cut from the crystal at rev-vdW-DF2's lattice (a = 4.805, b = 8.267, c = 8.541 Å), and is 6.9 Å thick, with its lowest 42% of atoms held and Si outermost. In rev-vdW-DF2 it had the lowest surface energy of 26 endings of 9 low-index faces that aren't polar, each in its smallest cell, at chemical potentials midway between those of the film's equilibria with its two neighbouring solids. In rev-vdW-DF2's tests of this slab with Cl, CO and an adatom, a finer k-mesh than the energies' moved an energy of adsorption by up to 0.01 eV (1.1%), a wider cell (where the site was the same) by 0.006 eV (0.5%), and more held layers by 0.04 eV (3.5%), where the percentages are of those energies' mean size. The film is taken to be this form of the crystal, though it may grow in another, or be amorphous.", "method": "Plane-wave PAW DFT in our DFT code. rev-vdW-DF2 made the structures and vibrations, from starts that learned potentials proposed, and r²SCAN+rVV10, optB88-vdW and RPBE are single points on those structures. optB88-vdW is close kin to rev-vdW-DF2, so their agreement shows little, and RPBE has no dispersion, so it binds large fragments too weakly. A star marks what is adsorbed. Each fragment is alone in its cell on a clean face, where a film that grows is crowded and rough. Energies are electronic, with no zero-point energy unless they say so. The slab is Ti24Si48, with its lowest 30 atoms held, in a cell of 1.36 nm² by 25 Å, with a dipole correction. Its k-mesh is 2×2 shifted for structures and 3×3 for energies, which are extrapolated from a Gaussian smearing of 0.2 eV. Each energy had a search for lower electronic states. rev-vdW-DF2's also tested for a magnet, and the other methods have spin only where it found one. Wavenumbers are with the slab held still, so by the reduced mass the stretch of a bond to one of its atoms is too low, by up to about half where that atom is much the lighter. Reactants and products are each at their lowest found, and apart, from runs that aren't among those timed here. For a metal complex that any cycle doses, a whole silane, H2, O2, O3 and N2O, that is only among the forms in which it lands from the gas. Free molecules and solids were relaxed in rev-vdW-DF2 too, in cells and meshes of their own, and each method has one cutoff for them and the slab. Atoms count as bonded within 1.22 times the sum of their covalent radii plus 0.1 Å, and hollows of different stacking aren't told apart.", "search": "The learned potential PET-MAD began 18 scans and 40 guesses with the bonds half made, and refined the lowest, which it also tried at 24 other places. Another learned potential climbed from 32 copies of the lowest tops. DFT tried 4 of the lowest paths, and a lower one may exist. Moves between sites and conformers are taken to be faster than the step. One calculator jumped between all these structures, which is the likely cause of any warning on its trajectory's energy.", "known_errors": ["Against 15 barriers of small molecules on Ru, Rh, Ir and NiAl, derived from measurements (three are those of functionals that match molecular beams, one of them RPBE), the mean absolute error was 0.41 eV (46% of the mean size) in rev-vdW-DF2, 0.50 (55%) in r²SCAN+rVV10, 0.35 (39%) in optB88-vdW and 0.16 (18%) in RPBE. On average rev-vdW-DF2 put the 7 from the gas 0.56 eV (77%) too low, the 5 splittings on the surface 0.29 eV (31%) too low and the 3 recombinations 0.28 eV (22%) too high. In rev-vdW-DF2, 29 differences between them of over 0.2 eV (0.87 on average) were 58% off, and 86% had the right sign. So rev-vdW-DF2 missed our pass mark (0.2 eV and 25%, with differences under 50% off and 85% right in sign). RPBE met it. Trends between faces are barely tested. No measured case had a halogen, a precursor or a large ligand, or was on Mo or a silicide.", "A random 162 steps were searched again on PET-MAD alone, about three times as hard and from another seed. In rev-vdW-DF2 its top was over 0.1 eV lower (about 14% of a typical barrier) in 24, and that much higher in 11. Only 10 of the lower ones were converged saddles that lead to the products, and those were at most 0.5 eV lower.", "As a test of the program alone, VASP made r²SCAN+rVV10 single points on the same structures for 1099 steps of smaller fragments without spin. Its barriers differed from our DFT code's by a mean 0.004 eV (0.6% of their mean size), and by at most 0.03."], "outcome": "The top is a saddle that was converged on DFT's forces, with a negative curvature along its mode. DFT relaxations from its two sides gave the structures before and after it. Those could stop at 0.05 eV/Å, so either may be a shelf and no true minimum.", "top_above_the_reactants_eV": {"rev-vdW-DF2": 0.12, "r²SCAN+rVV10": 0.29, "optB88-vdW": 0.14, "RPBE": 0.31, "range": "0.19 eV, 88% of their mean size (0.17 eV without RPBE)"}, "top_above_the_free_molecule_eV": {"rev-vdW-DF2": -0.56, "r²SCAN+rVV10": -0.35, "optB88-vdW": -0.63, "RPBE": 0.7, "range": "1.33 eV, 237% of their mean size (0.28 eV without RPBE)", "signs": "differ, but only by RPBE's"}, "reaction_energy_eV": {"rev-vdW-DF2": -1.24, "r²SCAN+rVV10": -1.18, "optB88-vdW": -1.18, "RPBE": -1.0, "range": "0.24 eV, 21% of their mean size (0.06 eV without RPBE)", "signs": "agree"}, "rates": {"about": "By transition-state theory, at kT/h over the highest in free energy of the top and the two sides, with no tunnelling, diffusion or count of equivalent paths. Where two fragments meet, a constant is per site, and is to be multiplied by both coverages. The adsorbate's atoms vibrate harmonically on a rigid slab, with imaginary modes and those under 50 cm⁻¹ raised to that, which understates the entropy of what is loosely bound.", "°C": [200, 300, 400], "forward": {"rev-vdW-DF2_zero_point_change_to_the_top_eV": -0.02, "rev-vdW-DF2_prefactor_over_the_top_at_300_°C_per_s": "1.0e+13", "log10_rate_constant_per_s": {"rev-vdW-DF2": [12.0, 12.2, 12.3], "r²SCAN+rVV10": [10.1, 10.7, 11.0], "optB88-vdW": [11.8, 12.0, 12.2], "RPBE": [9.9, 10.5, 10.9], "range": [2.1, 1.7, 1.4], "range_without_RPBE": [1.9, 1.5, 1.3]}}, "backward": {"rev-vdW-DF2_zero_point_change_to_the_top_eV": -0.01, "rev-vdW-DF2_prefactor_over_the_top_at_300_°C_per_s": "6.6e+12", "log10_rate_constant_per_s": {"rev-vdW-DF2": [-1.6, 0.9, 2.7], "r²SCAN+rVV10": [-2.8, 0.0, 1.9], "optB88-vdW": [-1.1, 1.3, 3.1], "RPBE": [-1.1, 1.4, 3.1], "range": [1.7, 1.4, 1.2], "range_without_RPBE": [1.7, 1.3, 1.2]}}, "from_the_gas": {"about": "Of an ideal gas that is trapped at every collision, and then either leaves or takes this step, on 15 sites a nm².", "collisions_per_site_and_s_at_10_Pa": [3800.0, 3500.0, 3200.0], "log10_chance_per_collision": {"rev-vdW-DF2": [0.0, -0.2, -0.5], "r²SCAN+rVV10": [-1.2, -1.7, -2.0], "optB88-vdW": [0.0, -0.1, -0.2], "RPBE": [-12.4, -10.9, -9.8], "range": [12.4, 10.8, 9.6], "range_without_RPBE": [1.2, 1.6, 1.8]}}}, "in_rev-vdW-DF2": {"apart": {"SiBr2I2*": "I to 1 Ti", "SiBr2I*": "Si to 1 Si and 1 Ti; I to 1 Si", "I*": "I to 1 Si and 1 Ti"}, "along_the_path": {"before": {"eV_against_the_top_on_the_structures_mesh": -0.11, "parting_Si2–I4_Å": 2.55, "bonded": "I to 1 Ti"}, "top": {"eV_against_the_top_on_the_structures_mesh": 0.0, "parting_Si2–I4_Å": 2.66, "bonded": "I to 1 Ti (×2)"}, "after": {"eV_against_the_top_on_the_structures_mesh": -0.89, "parting_Si2–I4_Å": 4.22, "bonded": "Si to 1 Si; I to 1 Si and 1 Ti"}}, "at_the_top": {"bonds_to_the_slab_Å": {"I4–Ti(s)": [3.06], "I5–Ti(s)": [3.13]}, "own_bonds_Å": {"Br1–Si2": 2.26, "Si2–Br3": 2.25, "Si2–I4": 2.66, "Si2–I5": 2.7}, "bader_charge_e": -0.33, "bader_charges_e": {"Br1": -0.61, "Si2": 1.45, "Br3": -0.6, "I4": -0.3, "I5": -0.27}, "work_function_eV": {"clean": 4.68, "with_it": 4.72}, "d_band_centre_of_the_bonded_atoms_when_clean_eV": 1.13, "largest_move_of_a_slab_atom_Å": 0.17, "wavenumbers_cm-1": "19i 18 23 30 36 43 46 56 63 72 80 113 271 363 414", "structure_Å": "Br1 0.00 0.00 2.94; Si2 1.88 1.24 3.17; Br3 2.33 1.50 5.36; I4 3.91 -0.15 2.15; I5 1.50 3.67 2.04; Ti(s) 3.52 0.02 -0.88; Ti(s) 0.45 3.84 -0.90"}}, "notes": ["SiBr2I2* is taken as it lands from the gas, with no full bond from its Si to the slab. A form with one may be much lower, and may be the one in which it lands on another face.", "In RPBE the reactant lies above the free molecule at this structure, so that method's rates here mean little."], "run_times": ["a search for a fragment's poses with the learned potential PET-MAD (77 atoms): 392 s on 16 vCPUs (AMD EPYC).", "a search for a step's saddles with the learned potential PET-MAD (77 atoms): 1,159 s on 16 vCPUs (AMD EPYC).", "rev-vdW-DF2 search for a saddle and its ends in our DFT code, with the learned potential PET-MAD choosing the steps, 2 runs (77 atoms): 258 to 565 s each on 16 vCPUs (AMD EPYC).", "rev-vdW-DF2 relaxation of a slab in our DFT code (72 atoms): 25 s on 16 vCPUs (AMD EPYC).", "rev-vdW-DF2 single point on a slab in our DFT code, with a search for lower electronic states, 3 runs (72 to 77 atoms): 14 to 272 s each on 16 vCPUs (AMD EPYC).", "r²SCAN+rVV10 single point on a slab in our DFT code, with a search for lower electronic states, 2 runs (72 to 77 atoms): 85 to 154 s each on 16 vCPUs (AMD EPYC).", "optB88-vdW single point on a slab in our DFT code, with a search for lower electronic states, 2 runs (72 to 77 atoms): 27 to 37 s each on 16 vCPUs (AMD EPYC).", "RPBE single point on a slab in our DFT code, with a search for lower electronic states, 2 runs (72 to 77 atoms): 19 to 43 s each on 16 vCPUs (AMD EPYC, Intel Xeon).", "searches for saddles and their ends with a learned potential, and not DFT (77 atoms): 15 s on one shared H100.", "rev-vdW-DF2 force constants of an adsorbate by finite differences in our DFT code (77 atoms): 331 s on 16 vCPUs (AMD EPYC)."]}